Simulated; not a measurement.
{"formula": "Ca3MgGa", "space_group": "Cmcm", "property": "optical response and colour of a metal", "method": {"name": "r²SCAN", "program": "dft", "known_error": "In our tests on 21 metals, its reflectance near 633 nm missed the measured one by 4 percentage points in the median, but by 19 to 28 in copper, TiN and AuAl₂, and in an earlier test by 38 in VN."}, "notes": ["The spectrum is that of independent particles, without local fields or spin–orbit coupling. The free electrons' damping isn't calculated, but taken as 0.1 eV. The transitions between bands are smeared by 0.1 eV, and their lifetimes, which would smooth peaks and dips, are left out.", "A reflectance is a flat surface's at normal incidence, and the colour is that of its mirror reflection in daylight. They and ε are means over polarisations. The film is free-standing and has that mean ε, and the sunlight is AM1.5G. The sphere is far smaller than the wavelength, and a value for a range is a mean over photon energy.", "The lowest plasmon is taken as the first energy at which ε₁ rises through zero with an ε₂ under 2, or under 5 if that zero is sharp. The strongest peak of energy loss can lie far higher. Over 8 eV ε₁ often grazes zero, so the plasmon can be many eV wide, and another zero could have counted. Its energy hasn't been tested against measurement."], "structure": {"cell": {"a": 5.349, "b": 21.014, "c": 5.349}, "sites": [["Ca", "4c", 0, 0.0718, 0.25], ["Ca", "4c", 0, 0.2502, 0.25], ["Ca", "4c", 0, 0.4295, 0.25], ["Mg", "4c", 0, 0.6602, 0.25], ["Ga", "4c", 0, 0.839, 0.25]], "relaxed_in": "r²SCAN", "starting_structure": "a calculated one from the Alexandria database"}, "values": {"unscreened_plasma_energy_of_free_electrons_eV": 3.28, "least_unscreened_plasma_energy_over_polarisations_eV": 3.16, "polarisation_of_plasmon_and_onset": "none, as they are those of the mean ε", "lowest_plasmon_eV": 10.25, "interband_onset_eV": null, "reflectance_percent": {"450 nm": 51, "550 nm": 56, "633 nm": 63, "650 nm": 65}, "permittivity_at_633_nm": {"ε1": -7.4, "ε2": 8.9}, "interband_ε2": {"0.5 eV": 77, "0.75 eV": 51, "1 eV": 30, "1.25 eV": 25, "1.5 eV": 17, "2 eV": 8.7, "3 eV": 6.7, "5 eV": 2.3}, "plasmonic_quality_−ε1/ε2_at_633_nm": 0.83, "colour_CIELAB": {"L*": 80, "a*": 2, "b*": 5, "C*": 6}, "sunlight_absorbed_by_an_opaque_piece_percent": 35, "daylight_through_a_10_nm_film_percent": 43, "width_of_hyperbolic_range_eV": 0.0, "absorption_of_a_small_sphere_in_water_um2_per_um3": {"400 to 700 nm": 33, "700 to 1350 nm": 5.5}, "mean_interband_ε2_from_800_to_2500_nm": 37}, "ground_state": {"method": "r²SCAN", "program": "dft", "energy_above_hull_meV_per_atom": 70, "magnetic_order": "none"}, "notes_on_the_results": {"notes": ["The free electrons' plasma energy is 3.28 eV (3.2 along a, 3.5 along b and 3.2 along c). With the transitions between bands, the lowest plasmon lies at 10.25 eV, where the mean ε₁ rises through zero and ε₂, with the free electrons' part, is 0.18.", "Up to 8 eV, the mean ε₂ of the transitions between bands has a local peak of 2.8 at 6.0 eV. It is already over 1 at 0.3 eV, the lowest energy that is looked at, so no onset is given. A clear window, in which it stays under 1 just above the plasmon, is looked for only where the plasmon lies under 5 eV.", "At 633 nm, depending on the polarisation, it reflects 63% along a, 64% along b and 62% along c, a contrast of 2 points.", "Between 0.5 and 5 eV, a small sphere of it in water absorbs with its most prominent peak at 4.79 eV, where its cross-section for each volume is 161 μm² per μm³ and ε is −2.2 + 2.4i. The sphere's plasmon needs ε₁ near −3.5 and a small ε₂."]}, "run_times": {"this_property": ["r²SCAN single point with independent-particle optics (10 atoms, 196 k-points, 166 bands, k·p interpolation between the k-points): 2.2 min on 4 vCPUs (AMD EPYC)."]}}